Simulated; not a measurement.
{"title": "On fluorinated α-Al₂O₃(0001), with 10.2 F per nm², one Al atom takes 2 py", "sort": "ligand addition", "process": "A model of a step in thermal atomic layer etching. Materials and reagents are varied systematically, so this pair needn't be a known or workable etch.", "surface": "fluorinated α-Al₂O₃(0001), with 10.2 F per nm². The reacting atom is one of the top Al atoms, chosen for its bonds to F. As prepared it has 2 O and 2 F as neighbours, of which 1 F is terminal. But the starting surface here is a rebuilt form that a search found, 0.97 eV below the prepared one in r²SCAN+rVV10, in which the Al atom has moved 5.5 Å and has 3 F and 3 O as neighbours.", "notation": "Each energy is that of its equation's right side less the left, so it's negative where energy is released. What isn't in square brackets is a gas. py is pyridine.", "series": [{"series": "On fluorides and fluorinated surfaces, a metal atom takes 2 py", "what_changes": "the surface", "here": "fluorinated α-Al₂O₃(0001), with 10.2 F per nm²"}, {"series": "On surfaces of Al₂O₃ that end in a halide, a metal atom takes 2 py", "what_changes": "the face or the site", "here": "fluorinated α-Al₂O₃(0001), with 10.2 F per nm²"}, {"series": "On fluorinated α-Al₂O₃(0001), with 10.2 F per nm², one Al atom takes 2 of a neutral base", "what_changes": "the ligand", "here": "py"}, {"series": "On fluorinated α-Al₂O₃(0001), with 10.2 F per nm², one Al atom takes one py after another", "what_changes": "their number", "here": 2}], "method": {"slab": "The slab was cut from the bulk crystal, with 4 Al–O₃–Al layers, of which the lowest is held. Some of the top layer's O were each exchanged for two F, at places that were sought with the learned potential PET-MAD and ranked in r²SCAN+rVV10. Its back has the same ending, which is held too. For this record DFT relaxed all but the 42 held atoms of the slab's 154 (Al₅₆O₇₀F₂₈), in a periodic cell of 12.58 by 12.58 Å at 120° (1.37 nm²) that is 30 Å high.", "dft": "Plane-wave PAW DFT in our DFT code, with a cutoff of 570 eV (around which the plane waves fade out), the Γ point alone, Gaussian smearing of 0.02 eV and a dipole correction. Each gas is one molecule in a box, at the same cutoff. Structures were converged on r²SCAN+rVV10's own forces, to 0.03 eV/Å unless a doubt says otherwise, by our optimiser, in which a learned potential only chooses the next point. Each energy is then a single point with a search for lower electronic states, magnetic ones included. The values in HSE06-D3(BJ), rev-vdW-DF2, RPBE and ωB97M-V are such single points on r²SCAN+rVV10's structures, and not those methods' own minima or saddles. RPBE has no dispersion term, so can put a state that dispersion binds, as it does a large adsorbed molecule, far too high.", "search": "Each changed surface was searched with the potential PET-MAD-S 1.6, learned from r²SCAN without spin, with D3(BJ) added, in 432 to 672 relaxations from random starts, short hot dynamics, ligands placed anew and hops of anions. Only forms in which every ligand is whole and bonded to the reacting atom, and no other metal atom has moved by over 1.6 Å, were counted. Those counts include a deeper search, from new starts and with more moves of anions, for the starting surface, the surface with 1 py on its Al atom, the surface with 2 py on its Al atom and the surface without its Al atom and 3 F. The prepared surface stays the start unless DFT puts another form over 0.1 eV lower. A further search began from a form of the state before that DFT had relaxed. The vacancy was also searched without the limit on moves, which found nothing over 0.1 eV below the given form. More starts were then made from these states' forms and their relatives' (with other ligands, or more or fewer, on this slab or a like one), and most were first relaxed and ranked with a second learned potential. Such a start led DFT to the given form of [the starting surface] and [the surface without its Al atom and 3 F]. This record's counts and times leave out that ranking, and the starts that weren't kept. Molecules' shapes and spins were searched with the learned potential OrbMol-v2. DFT relaxed the lowest one or few of each, and its own lowest is given. A lower form may exist."}, "known_errors": ["This sort of step hasn't been checked against measurements on surfaces.", "A search with twice the effort and another seed led DFT to a form of one of the changed surfaces over 0.1 eV lower in 11 of 46 repeated cases (by up to 1.33 eV). Those repeats were made without any deeper search. On halides, slabs with 1.5 to 2.1 times the atoms changed 12 cases' energies by 0.076 eV on average (2.1% of their mean size), and by at most 0.22. VASP, on the same structures and where it found the same total moments, changed 26 cases' energies by 0.035 eV on average (1.3% of their mean size), and by at most 0.18. A finer k-mesh changed 24 cases' energies by 0.007 eV on average (0.2% of their mean size), and by at most 0.08.", "With two or more ligands on the atom, one search alone can miss a far lower form. ", "Molecules and crystals passed our check of the changes between like cases, against measured or tabulated enthalpies, which include the vibrations that these energies lack. r²SCAN+rVV10's mean errors, with their shares of the enthalpies' mean size, were 0.17 eV (5%) for 19 sublimations of halides, 0.10 eV (9%) for 13 gaseous dimers and adducts, 0.31 eV (33%) for 9 gas reactions that each exchange two to four F for Cl (half of it from InF₃ alone) and 0.33 eV (35%) for 4 reactions that form gaseous acetylacetonates. In the first two groups its values mostly lie above the enthalpies. On r²SCAN+rVV10's structures the four shares were 4, 8, 50 and 52% in HSE06-D3(BJ); 11, 10, 39 and 46% in rev-vdW-DF2; 43, 42, 41 and 53% in RPBE; 4, 5, 35 and 24% in ωB97M-V.", "Energies are electronic ones, extrapolated to no smearing, with no zero-point, thermal or entropy terms and no spin–orbit coupling. They hold for this slab and coverage, and the slab's size wasn't varied for this case.", "These are differences between minima. No barrier was calculated, nor any decomposition of the ligands, and each gas is the one written molecule, though some would condense or form larger ones."], "values": [{"quantity": "energy to take up the last ligand", "definition": "[the surface with 1 py on its Al atom] + pyridine → [the surface with 2 py on its Al atom]", "eV": {"r²SCAN+rVV10": -0.84, "HSE06-D3(BJ)": -0.86, "rev-vdW-DF2": -0.7, "RPBE": 0.43, "ωB97M-V": -0.89}, "agreement": "The 4 methods with dispersion agree on the sign, and span 0.19 eV, or 23% of r²SCAN+rVV10's value. RPBE, without dispersion, has the opposite sign to r²SCAN+rVV10."}, {"quantity": "energy for the atom to leave with its ligands", "definition": "[the surface with 2 py on its Al atom] → [the surface without its Al atom and 3 F] + AlF₃(py)₂", "eV": {"r²SCAN+rVV10": 4.59, "HSE06-D3(BJ)": 4.65, "rev-vdW-DF2": 4.05, "RPBE": 1.85, "ωB97M-V": 4.59}, "agreement": "The 4 methods with dispersion agree on the sign, and span 0.60 eV, or 13% of r²SCAN+rVV10's value. RPBE, without dispersion, has the same sign as r²SCAN+rVV10."}, {"quantity": "energy for the atom to leave as its plain halide", "definition": "[the starting surface] → [the surface without its Al atom and 3 F] + AlF₃", "eV": {"r²SCAN+rVV10": 4.46, "HSE06-D3(BJ)": 4.29, "rev-vdW-DF2": 3.89, "RPBE": 2.86, "ωB97M-V": 4.3}, "agreement": "The 4 methods with dispersion agree on the sign, and span 0.57 eV, or 13% of r²SCAN+rVV10's value. RPBE, without dispersion, has the same sign as r²SCAN+rVV10."}, {"quantity": "energy of the whole removal from this site", "definition": "[the starting surface] + 2 pyridine → [the surface without its Al atom and 3 F] + AlF₃(py)₂", "eV": {"r²SCAN+rVV10": 1.55, "HSE06-D3(BJ)": 1.55, "rev-vdW-DF2": 1.29, "RPBE": 0.93, "ωB97M-V": 1.53}, "agreement": "The 4 methods with dispersion agree on the sign, and span 0.26 eV, or 17% of r²SCAN+rVV10's value. RPBE, without dispersion, has the same sign as r²SCAN+rVV10."}], "notes": ["In the search for the surface with 1 py on its Al atom, the learned potential met a form 0.27 eV below its own lowest, in which a ligand was no longer bonded to the reacting atom, and which DFT didn't calculate. That form was passed over, so the state may be metastable.", "With 1 py, 1 of the surface's own F has gone to a new site, and that state's energy includes this, on which the methods can differ much.", "In the search for the surface with 2 py on its Al atom, the learned potential met a form 0.70 eV below its own lowest, in which a ligand was no longer bonded to the reacting atom, and which DFT didn't calculate. That form was passed over, so the state may be metastable."], "states": {"about": "All of these are r²SCAN+rVV10's, unless a key names another method. An atom's number is its place in the cell, and a bonded neighbour is any atom within about 1.3 times the sum of the covalent radii. A slab's gap and edges are those of the whole thin slab at its k-points, surface states and underside included, so they aren't the material's own. Where a molecule has no bound empty level, its LUMO is a state of its box. The dipole is the whole cell's, and is positive where its positive end is on top. Numbers differ from state to state. Positions are those of the reacting atom, its ligands and their bonded neighbours, or of the atoms around a vacancy, with the vacuum along +z.", "each": [{"state": "the starting surface", "formula": "Al₅₆O₇₀F₂₈", "other_starts_relaxed_by_dft_lie_higher_by_eV": [0.2, 0.27, 0.4, 0.97], "bonded_neighbours_Å": {"Al144": "F136 1.73, F149 1.85, F150 1.91, O127 1.89, O125 1.92, O121 1.93"}, "bonds_that_tie_it_to_the_surface_Å": {"Al144": [1.73, 1.85, 1.89, 1.91, 1.92, 1.93]}, "bader_charges_e": {"Al144": 2.62}, "gap_eV": {"r²SCAN+rVV10": 5.84, "HSE06-D3(BJ)": 6.89}, "band_edges_from_the_vacuum_eV": {"r²SCAN+rVV10": {"highest_filled": -8.89, "lowest_empty": -3.05}, "HSE06-D3(BJ)": {"highest_filled": -9.8, "lowest_empty": -2.9}}, "dipole_e_Å": 0.89, "positions_Å": "O121 10.51 3.51 14.92; O125 9.64 1.13 14.73; O127 12.09 1.51 14.76; F136 9.49 2.67 16.96; Al144 10.77 1.96 16.04; F149 10.54 0.27 16.77; F150 12.40 2.51 16.88"}, {"state": "the surface with 1 py on its Al atom", "formula": "Al₅₆C₅H₅NO₇₀F₂₈", "other_starts_relaxed_by_dft_lie_higher_by_eV": [0.38, 1.24, 1.28, 1.63], "bonded_neighbours_Å": {"Al144": "F153 1.78, F152 1.93, O127 1.86, O125 1.94, O121 1.95, N155 1.96"}, "bonds_that_tie_it_to_the_surface_Å": {"Al144": [1.78, 1.86, 1.93, 1.94, 1.95]}, "ligands'_bonds_to_metal_atoms_Å": ["py: N155–Al144 1.96"], "rise_from_its_starting_place_Å": 0.07, "bader_charges_e": {"Al144": 2.6, "N155": -1.5, "sum over the ligands": 0.08}, "gap_eV": {"r²SCAN+rVV10": 4.74, "HSE06-D3(BJ)": 5.55}, "dipole_e_Å": 1.87}, {"state": "the surface with 2 py on its Al atom", "formula": "Al₅₆C₁₀H₁₀N₂O₇₀F₂₈", "other_starts_relaxed_by_dft_lie_higher_by_eV": [0.06, 0.32, 0.41, 0.67, 0.72, 1.16], "bonded_neighbours_Å": {"Al144": "F149 1.71, F136 1.82, O125 1.86, N155 1.96, N166 1.98"}, "bonds_that_tie_it_to_the_surface_Å": {"Al144": [1.71, 1.82, 1.86]}, "ligands'_bonds_to_metal_atoms_Å": ["py: N155–Al144 1.96", "py: N166–Al144 1.98"], "rise_from_its_starting_place_Å": 0.91, "bader_charges_e": {"Al144": 2.58, "N155": -1.51, "N166": -1.49, "sum over the ligands": 0.16}, "gap_eV": {"r²SCAN+rVV10": 3.8, "HSE06-D3(BJ)": 5.06}, "band_edges_from_the_vacuum_eV": {"r²SCAN+rVV10": {"highest_filled": -6.6, "lowest_empty": -2.79}, "HSE06-D3(BJ)": {"highest_filled": -7.47, "lowest_empty": -2.41}}, "dipole_e_Å": 2.68, "positions_Å": "O125 9.47 1.03 15.09; F136 9.68 -0.63 16.90; Al144 9.45 1.18 16.95; F149 9.45 2.88 16.99; N155 7.60 1.01 17.56; C156 6.84 2.14 17.68; C157 5.46 2.10 17.75; C158 4.82 0.87 17.70; C159 5.58 -0.29 17.64; C160 6.96 -0.18 17.57; H161 7.36 3.08 17.70; H162 4.92 3.03 17.81; H163 3.74 0.82 17.69; H164 5.14 -1.27 17.61; H165 7.57 -1.07 17.47; N166 11.00 1.16 18.17; C167 11.97 0.22 18.11; C168 13.06 0.21 18.96; C169 13.16 1.21 19.92; C170 12.18 2.19 19.98; C171 11.13 2.15 19.09; H172 11.87 -0.55 17.35; H173 13.79 -0.57 18.82; H174 14.00 1.23 20.60; H175 12.24 3.00 20.70; H176 10.37 2.91 19.09"}, {"state": "pyridine", "formula": "C₅H₅N", "bader_charges_e": {"N1": -1.24}}, {"state": "the surface without its Al atom and 3 F", "formula": "Al₅₅O₇₀F₂₅", "other_starts_relaxed_by_dft_lie_higher_by_eV": [0.55, 0.56, 0.66, 0.76, 0.76, 0.93], "bonded_neighbours_Å": {"O125": "Al143 1.69, Al119 1.81, Al106 1.92", "O127": "Al144 1.74, Al113 1.78, Al106 1.87", "O121": "Al141 1.74, Al117 1.78, Al106 1.86", "Al141": "F147 1.64, F134 1.88, O133 1.74, O121 1.74", "Al143": "O125 1.69, O120 1.70, O129 1.71", "F148": "Al144 1.64", "Al119": "O133 1.77, O125 1.81, O88 1.90, O101 1.94, O98 2.00, F136 1.81", "F136": "Al119 1.81, Al110 1.83"}, "gap_eV": {"r²SCAN+rVV10": 5.66, "HSE06-D3(BJ)": 6.65}, "dipole_e_Å": 0.97, "positions_Å": "Al119 8.04 1.61 13.92; O121 10.47 3.60 14.77; O125 9.54 1.13 14.81; O127 12.18 1.55 14.78; F136 6.96 0.37 14.67; Al141 8.96 3.99 15.53; Al143 9.84 -0.53 15.00; F148 13.44 2.67 17.14"}, {"state": "AlF₃(py)₂", "formula": "AlC₁₀H₁₀N₂F₃", "bonded_neighbours_Å": {"Al1": "F2 1.69, F3 1.69, F4 1.69, N5 2.07, N16 2.07"}, "bader_charges_e": {"Al1": 2.6, "F2": -0.89, "F3": -0.89, "F4": -0.89, "N5": -1.39, "N16": -1.39}, "homo_lumo_gap_eV": {"r²SCAN+rVV10": 5.01, "HSE06-D3(BJ)": 5.8}, "positions_Å": "Al1 8.05 10.78 10.79; F2 8.32 9.63 9.57; F3 6.45 11.01 11.28; F4 9.33 11.65 11.48; N5 7.84 12.26 9.35; C6 7.29 11.96 8.17; C7 7.04 12.93 7.21; C8 7.38 14.25 7.48; C9 7.95 14.55 8.71; C10 8.17 13.53 9.62; H11 7.06 10.92 8.01; H12 6.60 12.64 6.27; H13 7.20 15.02 6.75; H14 8.23 15.56 8.96; H15 8.62 13.70 10.59; N16 8.29 9.32 12.23; C17 9.49 9.09 12.80; C18 9.69 8.06 13.70; C19 8.63 7.24 14.03; C20 7.39 7.48 13.45; C21 7.26 8.53 12.55; H22 10.27 9.78 12.51; H23 10.67 7.92 14.13; H24 8.76 6.43 14.74; H25 6.53 6.86 13.68; H26 6.32 8.77 12.08"}, {"state": "AlF₃", "formula": "AlF₃", "bonded_neighbours_Å": {"Al1": "F4 1.63, F3 1.63, F2 1.63"}, "bader_charges_e": {"Al1": 2.6, "F4": -0.87}}]}, "run_times": ["r²SCAN+rVV10 relaxation in our DFT code, with the learned potential PET-MAD choosing the steps, 35 runs (150 to 176 atoms): 66 to 509 s each on 16 vCPUs (AMD EPYC, AMD EPYC 9755, Intel Xeon, Intel Xeon 6975P-C).", "r²SCAN+rVV10 single point in our DFT code, with a search for lower electronic states, 34 runs (150 to 176 atoms): 54 to 367 s each on 16 vCPUs (AMD EPYC, AMD EPYC 9755, Intel Xeon, Intel Xeon 6975P-C).", "search for low forms with the learned potential PET-MAD and D3(BJ), 12 runs (150 to 176 atoms): 1,512 to 7,473 s each on 16 vCPUs (AMD EPYC, Intel Xeon).", "search for low forms with the learned potential PET-MAD and D3(BJ), 2 runs (154 atoms): 2,964 to 3,187 s each on 32 vCPUs (AMD EPYC, Intel Xeon).", "rev-vdW-DF2 single point in our DFT code, with a search for lower electronic states, 5 runs (150 to 176 atoms): 82 to 110 s each on 16 vCPUs (AMD EPYC 9755, Intel Xeon).", "RPBE single point in our DFT code, with a search for lower electronic states, 5 runs (150 to 176 atoms): 62 to 130 s each on 16 vCPUs (AMD EPYC 9755, Intel Xeon).", "HSE06-D3(BJ) single point in our DFT code, with a search for lower electronic states, 3 runs (150 to 154 atoms): 13 to 21 s each on one H100.", "ωB97M-V single point in our DFT code, with a search for lower electronic states, 3 runs (150 to 154 atoms): 32 to 36 s each on one H100.", "HSE06-D3(BJ) single point in our DFT code, with a search for lower electronic states, 2 runs (165 to 176 atoms): 413 to 1,493 s each on 16 vCPUs (Intel Xeon).", "ωB97M-V single point in our DFT code, with a search for lower electronic states, 2 runs (165 to 176 atoms): 1,656 to 2,998 s each on 16 vCPUs (Intel Xeon).", "search for a molecule's low forms with the learned potential OrbMol-v2, 3 runs (4 to 26 atoms): 21 to 144 s each on 8 vCPUs (AMD EPYC, Intel Xeon).", "r²SCAN+rVV10 relaxation of a molecule in our DFT code, with the learned potential OrbMol-v2 choosing the steps, 3 runs (4 to 26 atoms): 13 to 208 s each on 16 vCPUs (AMD EPYC).", "r²SCAN+rVV10 single point of a molecule in our DFT code, with a search for lower electronic states, 2 runs (4 to 11 atoms): 29 to 74 s each on 8 vCPUs (AMD EPYC).", "rev-vdW-DF2 single point of a molecule in our DFT code, with a search for lower electronic states, 2 runs (4 to 11 atoms): 18 to 30 s each on 8 vCPUs (AMD EPYC).", "RPBE single point of a molecule in our DFT code, with a search for lower electronic states, 2 runs (4 to 11 atoms): 10 to 16 s each on 8 vCPUs (AMD EPYC).", "HSE06-D3(BJ) single point of a molecule in our DFT code, with a search for lower electronic states, 2 runs (4 to 11 atoms): 20 to 37 s each on 8 vCPUs (AMD EPYC).", "ωB97M-V single point of a molecule in our DFT code, with a search for lower electronic states, 2 runs (4 to 11 atoms): 63 to 92 s each on 8 vCPUs (AMD EPYC).", "r²SCAN+rVV10 single point of a molecule in our DFT code, with a search for lower electronic states (26 atoms): 114 s on 16 vCPUs (AMD EPYC).", "rev-vdW-DF2 single point of a molecule in our DFT code, with a search for lower electronic states (26 atoms): 95 s on 16 vCPUs (Intel Xeon).", "RPBE single point of a molecule in our DFT code, with a search for lower electronic states (26 atoms): 48 s on 16 vCPUs (Intel Xeon).", "HSE06-D3(BJ) single point of a molecule in our DFT code, with a search for lower electronic states (26 atoms): 11 s on one H200.", "ωB97M-V single point of a molecule in our DFT code, with a search for lower electronic states (26 atoms): 22 s on one H200."]}